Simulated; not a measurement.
{"formula": "ZnScVO4", "space_group": "C2/m", "property": "magnetic ground state among collinear orders", "method": {"name": "r²SCAN+U (U = 1 eV on V)", "program": "dft", "known_error": "On oxides and halides with a U in our tests, it told rightly whether a magnet has a net moment or is an antiferromagnet in 158 of 184, missed measured ordered moments by 0.3 μB on average, and gave an order to 10 of 11 that really have none. Its competing phases and elements may have used one too. Put on one zero, their energies agreed within 0.13 meV per atom in nine of ten, but about one magnetic run in fifty ended in another state."}, "notes": ["The moments are spins alone, and a site's is that within a sphere whose radius is about 0.4 of its atom's shortest bond.", "In our tests on oxides, the gap in r²SCAN with a U missed measured ones by 0.5 eV on average, and was about as often too wide as too narrow.", "With a U, an order of the d orbitals can distort a crystal far more than it really does."], "caution": "Some of these results are doubtful; see the notes after them.", "structure": {"cell": {"a": 10.495, "b": 5.975, "c": 6.16, "beta": 125.52}, "sites": [["Zn", "4i", 0.3753, 0, 0.6229], ["Sc", "2a", 0, 0, 0], ["Sc", "2c", 0, 0, 0.5], ["V", "4e", 0.25, 0.25, 0], ["O", "4i", 0.2441, 0, 0.2268], ["O", "4i", 0.2455, 0, 0.7694], ["O", "8j", 0.0157, 0.2362, 0.7647]], "relaxed_in": "r²SCAN+U (U = 1 eV on V)", "starting_structure": "a calculated one from the Alexandria database"}, "values": {"magnetic_order": "antiferromagnetic", "kind_of_order_is_decided_in_this_method": true, "net_moment_μB_per_formula_unit": 0.0, "site_moments_μB": {"V": [1.51, -1.51]}, "list_of_orders": [{"order": "spins opposed in none of the V–V pairs at 2.99 Å, all at 5.26 Å and all at 5.29 Å", "energy_meV_per_magnetic_atom": -3.8}, {"order": "spins opposed in none of the V–V pairs at 2.99 Å, all at 5.26 Å and none at 5.29 Å", "energy_meV_per_magnetic_atom": -2.7}, {"order": "spins opposed in none of the V–V pairs at 2.99 Å, none at 5.26 Å and all at 5.29 Å", "energy_meV_per_magnetic_atom": -1.7}, {"order": "parallel spins", "energy_meV_per_magnetic_atom": 0}, {"order": "the ground state's order (spins opposed in all of the V–V pairs at 2.99 Å, none at 5.26 Å and all at 5.29 Å)", "energy_meV_per_magnetic_atom": 3.6}]}, "ground_state": {"method": "r²SCAN+U", "program": "dft", "energy_above_hull_meV_per_atom": 30}, "notes_on_the_results": {"notes": ["By their coarse meshes of k-points, the list's energies can be several meV off.", "The crystal's structure is within 0.1 Å of space group Imma.", "The crystal's relaxation began in space group Imma with 14 atoms in the primitive cell, and didn't keep that symmetry.", "Spins are opposed in all of the V–V pairs at 2.99 Å.", "This is the lowest state found from ten collinear starts. The list's distances and energies, per V, are from rougher runs with fewer k-points, on the structure relaxed from parallel spins. With the two compared states relaxed and with the full k-points, this state lies 5.4 meV per V below parallel spins. The order that is lowest in the list ends 1.6 meV per V above this one. The list leaves out further states, from +1.5 up.", "The electrons with a U may settle in several states, and this is the lowest that a search found in this cell. The orbitals with a U have less symmetry than the starting structure, and the atoms were free to follow. A run that starts from free atoms' orbitals, with high parallel spins, ends instead in another insulating state. That lies 4 meV per atom above the lowest state that a search of the orbitals finds, with both on a starting guess that a learned potential had relaxed and DFT hadn't."]}}